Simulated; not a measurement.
{"formula": "CsSrMn2Br8", "space_group": "P-3", "property": "band gap", "method": {"name": "HSE06, without phonons or spin–orbit coupling", "program": "dft", "known_error": "In our tests HSE06 and r²SCAN disagreed on which magnets are half-metals, as on Co₂MnSi and Co₂FeSi, and we have no test of one spin's gap against measurement."}, "notes": ["HSE06 exaggerates a metal's splitting of the spins, and can make a half-metal of one that really has no such gap, or no moments.", "The calculation keeps the crystal's symmetry, so it could miss a gap that needs orbitals or charges to order, or atoms to pair.", "The remaining notes are on the crystal's structure and ground state.", "r²SCAN+U+rVV10 can choose the wrong magnetic order, or give one to a crystal that really has none."], "caution": "The crystal's structure or ground state is in some doubt; see the notes after the results.", "values": {"band_gap_eV": 0.0, "gap_of_one_spin_eV": 5.66, "sizes_of_the_largest_moments_within_atomic_spheres_μB": {"Mn": 4.29}}, "structure": {"cell": {"a": 6.853, "c": 10.169}, "sites": [["Cs", "1a", 0, 0, 0], ["Sr", "1b", 0, 0, 0.5], ["Mn", "2d", "1/3", "2/3", 0.2383], ["Br", "2d", "1/3", "2/3", -0.0021], ["Br", "6g", 0.0194, 0.3523, 0.6867]], "relaxed_in": "r²SCAN+U+rVV10 (U = 1.7 eV on Mn)", "starting_structure": "a calculated one from the Alexandria database"}, "ground_state": {"method": "r²SCAN+U+rVV10", "program": "dft", "energy_above_hull_meV_per_atom": 125, "band_gap_eV": 0.0, "magnetic_order": "ferromagnetic"}, "notes_on_the_results": {"notes": ["It is a half-metal in HSE06: the minority spin has a gap of 5.66 eV, with the Fermi level about 0.8 eV above the gap's lower edge.", "In r²SCAN+U+rVV10 it is a half-metal too.", "The remaining notes are on the crystal's structure and ground state.", "The ground state's Fermi level lies about 0.2 eV below a gap of about 4.0 eV, with 1 hole between them for every 12 atoms.", "The crystal comes out as a metal with its U, which suits insulators: a U favours moments, and an order of charges or orbitals that would open a gap can be missed."]}, "run_times": {"this_property": ["HSE06 single point with band energies (12 atoms, 48 k-points, bands at 4 k-points, spin-polarised): 79 s on 16 vCPUs (Intel Xeon).", "HSE06 single point with band energies (12 atoms, 48 k-points, bands at 4 k-points, spin-polarised): 41 s on 32 vCPUs (Intel Xeon).", "PBEsol+U single point, 2 runs (12 atoms, 9 k-points, spin-polarised): 8 s each on 4 vCPUs (Intel Xeon).", "PBEsol+U search for the lowest filling of the orbitals (12 atoms, 9 k-points, spin-polarised, light settings): 7 s on 4 vCPUs (Intel Xeon).", "Together these used 44 vCPU-minutes."]}}